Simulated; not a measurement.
{"formula": "Ca2MgPoO6", "space_group": "P2_1/c", "property": "spin–orbit splittings at the band edges", "method": {"name": "r²SCAN with spin–orbit coupling", "program": "dft", "known_error": "In our tests on 11 semiconductors with no atom heavier than tellurium, r²SCAN's split-off energies were typically 5% under the measured ones (in Carrier and Wei, arXiv:cond-mat/0403409), while its gaps are usually too narrow, and its spin splittings have had only one test against measurement (Sakano et al., arXiv:1205.3005)."}, "notes": ["The bands, and so the gap, were made self-consistent with spin–orbit coupling, with no atom moved.", "The crystal has an inversion, which with time reversal keeps every level twofold, so no band's spins are split.", "Coordinates of k are in the reciprocal axes of the conventional cell.", "The remaining notes are on the crystal's structure and ground state.", "Nearly all the compounds of Po from which the hull is built are copies of like elements' compounds, so a missing competing phase is likelier than usual."], "caution": "The crystal's structure or ground state is in some doubt; see the notes after the results.", "structure": {"cell": {"a": 5.521, "b": 5.699, "c": 9.601, "beta": 124.64}, "sites": [["Ca", "4e", 0.2322, 0.0551, 0.7477], ["Mg", "2a", 0, 0, 0], ["Po", "2d", 0.5, 0, 0.5], ["O", "4e", 0.1506, 0.1986, 0.4485], ["O", "4e", 0.2482, 0.7066, 0.4429], ["O", "4e", 0.3575, 0.0396, 0.2534]], "relaxed_in": "r²SCAN", "starting_structure": "a guess, made by putting other elements into another crystal's structure, with its cell estimated from like compounds, by learned potentials and a fit to DFT's volumes"}, "values": {"r²SCAN_gap_without_the_coupling_eV": 2.28, "r²SCAN_gap_with_the_coupling_eV": 2.32, "valence_top_at": "zone-boundary point k = (0.5, 0, 0)", "conduction_bottom_at": "Γ", "valence_spin_splitting_meV": 0, "valence_spin_splitting_coefficient_α_eV_Å": 0, "conduction_spin_splitting_meV": 0, "conduction_spin_splitting_coefficient_α_eV_Å": 0}, "ground_state": {"method": "r²SCAN", "program": "dft", "energy_above_hull_meV_per_atom": 0, "magnetic_order": "none"}, "notes_on_the_results": {"notes": ["Without the coupling, neither edge is a threefold level that lies clear of the other bands, so no split-off energy is given.", "The remaining notes are on the crystal's structure and ground state.", "Spin–orbit coupling narrows the gap in r²SCAN little, if at all. In our tests on such compounds of Pb, Bi or Po, that gap was typically 20 to 30% narrower than HSE06's, which may itself be too wide."]}, "run_times": {"this_property": ["r²SCAN+SOC single point with band energies (20 atoms, 36 k-points, with a search for the band edges over many further k-points): 9.2 min on 16 vCPUs (Intel Xeon)."]}}